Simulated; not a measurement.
{"formula": "K2NaYBr6", "space_group": "P2_1/c", "property": "orbital make-up of the electronic states", "method": {"name": "r²SCAN+rVV10, with Löwdin's projections of the states", "program": "our DFT code", "known_error": "In our tests on 61 crystals, our DFT code and VASP agreed within 0.05 eV on a centre and 1 point on a share nine times in ten, but another choice of orbitals often changes a share by 10 to 60% of itself, and typically moves a centre by 0.1 eV, or by 0.3 for an early metal's d and 0.7 for a metal's p."}, "notes": ["Our DFT code projects the states on free atoms' orbitals, made orthogonal by Löwdin's method, and our own script averages over energy, so counts and shares are approximate.", "A shell's centre is the mean energy of the middle 80% of its filled states, over all its element's atoms, and its marks are the means around their 10% and 90% points. Its count includes its share of the bonds, so a formally empty shell has one too.", "Energies are from the valence-band top, and states are counted down to −17 eV. A shell may have gaps between its marks, so its centre is a mean and needn't be a level. Weight in a distant band can pull a mark far out, and the centre too.", "The shares of the highest filled and the lowest empty state are means over any states that are degenerate with them. Those within 0.3 eV can differ, since a flatter band nearby can outweigh that state.", "The rest of the states lies in shells that aren't named, such as most elements' outer s, or in no orbital, as between the atoms. Most metals' empty p shells aren't projected on, so their neighbours' counts and shares take in part of that weight.", "The d shell of Y is wide enough to take in part of the neighbours' states, so its weight in the filled states can be too high.", "These states are calculated without spin–orbit coupling, which would split Br 4p.", "The remaining notes are on the crystal's structure and ground state.", "The gap of a halide in r²SCAN+rVV10 is typically 25 to 35% too narrow, by our tests."], "caution": "The crystal's structure or ground state is in some doubt; see the notes after the results.", "values": {"filled_shells": {"K 3p": {"electrons_per_atom": 6.0, "centre_eV": -11.55, "lower_mark_eV": -11.6, "upper_mark_eV": -11.5}, "Y 4d": {"electrons_per_atom": 1.7, "centre_eV": null, "lower_mark_eV": null, "upper_mark_eV": -0.9}, "Br 4p": {"electrons_per_atom": 5.6, "centre_eV": -0.92, "lower_mark_eV": -1.9, "upper_mark_eV": -0.1}}, "shares_within_0.3_eV_of_the_valence_band_top_percent": {"Br 4p": 99, "the rest": 1}, "shares_within_0.3_eV_of_the_conduction_band_bottom_percent": {"Y 4d": 82, "Br 4p": 10, "the rest": 8}, "shares_of_the_highest_filled_state_percent": {"Br 4p": 99, "the rest": 1}, "shares_of_the_lowest_empty_state_percent": {"Y 4d": 80, "Br 4p": 9, "the rest": 11}}, "structure": {"cell": {"a": 7.405, "b": 7.982, "c": 13.003, "beta": 123.81}, "sites": [["K", "4e", 0.2157, 0.0872, 0.7487], ["Na", "2a", 0, 0, 0], ["Y", "2d", 0.5, 0, 0.5], ["Br", "4e", 0.1374, 0.1851, 0.4467], ["Br", "4e", 0.268, 0.7006, 0.4458], ["Br", "4e", 0.3653, 0.0272, 0.2539]], "relaxed_in": "r²SCAN+rVV10", "starting_structure": "a calculated one from the Open Quantum Materials Database"}, "ground_state": {"method": "r²SCAN+rVV10", "program": "our DFT code", "energy_above_hull_meV_per_atom": 7, "magnetic_order": "none"}, "notes_on_the_results": {"notes": ["Part of Y 4d lies far down, among the s bands, which pull its lower mark down to −12.7 eV, and can pull its centre too, which comes out at −2.55 eV, so neither is given as a value.", "The highest energy at which K 3p holds most of the states is −11.48 eV, and the next band begins 8.90 eV above that.", "The remaining notes are on the crystal's structure and ground state.", "Learned potentials relaxed some other structures of this formula and put them higher, and DFT didn't calculate them, so one may still be lower."]}, "run_times": {"this_property": ["Our DFT code, r²SCAN+rVV10 single point with density of states (20 atoms, 48 k-points, 280-point k-mesh for the density of states): 65 s on 16 vCPUs (Intel Xeon)."]}}